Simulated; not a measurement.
{"formula": "MgSiO3", "space_group": "P2_1/c", "property": "electronic permittivity and Born charges", "method": {"name": "HSE06 perturbation theory, with the ions held, on the structure from r²SCAN", "program": "dft", "known_error": "In our tests of HSE06 on 19 crystals without moments, the electronic permittivity was typically 2% from the measured one, and at worst 35% too low."}, "notes": ["The indices and the reflectance, at normal incidence, hold well below the gap and above the vibrations, and the polarisability is by Clausius and Mossotti's relation. A single permittivity is a mean over directions, and the single index and the reflectance follow from the mean electronic permittivity. The principal indices are listed lowest first, and the birefringence is their spread.", "Tensors have x along a and y in the plane of a and b, and a Born tensor is that of the atom at its site's listed position, with a row for each direction of the field. An element's sites are numbered in the structure's order.", "The structure's stability wasn't tested in HSE06.", "The remaining notes are on the crystal's structure and ground state.", "The gap in r²SCAN is typically 20 to 30% too narrow, by our tests."], "structure": {"cell": {"a": 9.375, "b": 8.81, "c": 5.166, "beta": 103.28}, "sites": [["Mg", "4e", 0.2441, 0.0127, 0.4574], ["Mg", "4e", 0.2489, 0.6536, 0.4652], ["Si", "4e", 0.0536, 0.1629, 0.825], ["Si", "4e", 0.4567, 0.159, 0.2527], ["O", "4e", 0.1057, 0.193, 0.1542], ["O", "4e", 0.1239, 0.6604, 0.7474], ["O", "4e", 0.1344, 0.0176, 0.7447], ["O", "4e", 0.3665, 0.6604, 0.1797], ["O", "4e", 0.3769, 0.5009, 0.6979], ["O", "4e", 0.3938, 0.2185, 0.5114]], "relaxed_in": "r²SCAN", "starting_structure": "a measured one from the Crystallography Open Database"}, "values": {"electronic_permittivity": 2.69, "refractive_index": 1.64, "principal_refractive_indices": [1.636, 1.636, 1.645], "birefringence": 0.01, "reflectance_below_the_gap": 0.059, "electronic_polarisability_Å3_per_formula_unit": 4.46, "electronic_permittivity_tensor": [[2.69, 0, -0.02], [0, 2.68, 0], [-0.02, 0, 2.69]], "born_charges_e": [{"site": "Mg1", "mean": 2.14, "tensor": [[2.23, 0.03, 0.01], [0.02, 2.14, -0.06], [0, -0.09, 2.06]]}, {"site": "Mg2", "mean": 2.15, "tensor": [[2.19, 0.01, 0.02], [-0.01, 2.21, -0.03], [0.04, -0.03, 2.04]]}, {"site": "Si1", "mean": 3.15, "tensor": [[3.1, -0.08, -0.16], [0.02, 2.97, 0.09], [-0.16, -0.19, 3.37]]}, {"site": "Si2", "mean": 3.17, "tensor": [[3.09, 0.21, -0.07], [-0.02, 3.1, -0.08], [-0.07, -0.2, 3.32]]}, {"site": "O1", "mean": -1.81, "tensor": [[-1.38, 0.28, 0.11], [0.26, -1.7, -0.46], [0.13, -0.46, -2.35]]}, {"site": "O2", "mean": -1.79, "tensor": [[-2.23, 0.02, -0.14], [0.11, -1.56, 0.01], [-0.14, -0.04, -1.58]]}, {"site": "O3", "mean": -1.71, "tensor": [[-1.67, 0.37, 0.17], [0.4, -1.9, -0.09], [0.16, 0.02, -1.57]]}, {"site": "O4", "mean": -1.77, "tensor": [[-2.19, 0.03, -0.13], [-0.07, -1.55, -0.03], [-0.13, -0.04, -1.58]]}, {"site": "O5", "mean": -1.72, "tensor": [[-1.64, 0.34, -0.03], [0.35, -1.99, 0.17], [-0.03, 0.18, -1.53]]}, {"site": "O6", "mean": -1.8, "tensor": [[-1.49, -0.02, 0.21], [0, -1.72, -0.65], [0.2, -0.75, -2.19]]}]}, "measured": ["Measured on MgSiO3 (Pbca): electronic permittivity 2.66 (along c, 60 K, polarised infrared reflectance).", "Measured on MgSiO3 (Pbca): electronic permittivity 2.76 (along a, 60 K, polarised infrared reflectance).", "Measured: refractive index 1.654 (clinoenstatite, at 589 nm).", "Measured: size of the birefringence 0.009 (clinoenstatite, single crystal, at 589 nm)."], "ground_state": {"method": "r²SCAN", "program": "dft", "energy_above_hull_meV_per_atom": 0, "magnetic_order": "none"}, "run_times": {"this_property": ["HSE06 single point (40 atoms, 6 k-points): 95 s on 16 vCPUs (Intel Xeon).", "HSE06 DFPT permittivity and Born charges with their ground state (40 atoms, 6 k-points): 5.3 min on 16 vCPUs (AMD EPYC).", "Together these used 1.8 vCPU-hours."]}}